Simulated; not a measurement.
{"formula": "MnO(PO4)", "space_group": "C2/c", "property": "band gap and magnetic moments under pressure", "method": {"name": "r²SCAN+U (U = 1.7 eV on Mn), from cells of slightly less and more volume with the shape and atoms relaxed, at 0 K", "program": "dft", "known_error": "In our tests of r²SCAN on nine mostly stiff crystals without moments, the gap's dE/d ln V was on average 1.0 eV from the measured one and its dE/dP 7 meV per GPa, though a soft crystal's error per GPa can be many times that, and those tests say nothing of a magnet's slopes."}, "notes": ["The remaining notes are on the crystal's structure and ground state.", "A non-collinear magnetic order, of which none was calculated, may be lower.", "In our tests on oxides, the gap in r²SCAN with a U missed measured ones by 0.5 eV on average, and was about as often too wide as too narrow.", "r²SCAN+U can choose the wrong magnetic order, or give one to a crystal that really has none."], "caution": "The crystal's structure or ground state is in some doubt; see the notes after the results.", "values": {"gap_slope_with_pressure_meV_per_GPa": -24.8, "gap_slope_with_log_volume_eV": 1.75, "least_direct_gap_slope_with_log_volume_eV": 1.48, "log_moment_slope_with_log_volume": 0.31, "hydrostatic_bulk_modulus_GPa": 70.6}, "structure": {"cell": {"a": 7.088, "b": 7.048, "c": 7.063, "beta": 119.26}, "sites": [["Mn", "4c", 0.25, 0.25, 0], ["P", "4e", 0, 0.1249, 0.25], ["O", "4e", 0, 0.6621, 0.25], ["O", "8f", 0.1052, 0.2627, 0.1598], ["O", "8f", 0.1717, 0.0041, 0.4333]], "relaxed_in": "r²SCAN+U (U = 1.7 eV on Mn)", "starting_structure": "a calculated one from the Open Quantum Materials Database"}, "ground_state": {"method": "r²SCAN+U", "program": "dft", "energy_above_hull_meV_per_atom": 165, "band_gap_eV": 0.6, "magnetic_order": "antiferromagnetic"}, "notes_on_the_results": {"notes": ["With 2% less and more volume (steps of 0.02 in ln V), and the shape and atoms relaxed, in the same magnetic order, the pressure changes by +1.51 and −1.32 GPa, which is a bulk modulus of 70.6 GPa. Each 1% of volume changes a by −0.05%, b by 0.74% and c by 0.26%, and the angles too.", "The r²SCAN+U gap changes by −38 meV when squeezed and by +32 meV when stretched, so dE/d ln V is 1.75 eV and dE/dP is −24.8 meV per GPa.", "The least direct gap changes by −28 meV when squeezed and by +31 meV when stretched, so its dE/d ln V is 1.48 eV and its dE/dP is −20.9 meV per GPa.", "The integral of the spin density's size, which is 0.60 μB per atom, changes by −0.63% when squeezed and by +0.61% when stretched, so d ln m/d ln V is 0.31.", "The remaining notes are on the crystal's structure and ground state.", "In its magnetic order, a distortion shifts atoms by up to 0.01 Å, which is averaged out in the structure that is given."]}, "run_times": {"this_property": ["r²SCAN+U relaxation in a fixed cell, 9 runs (28 atoms, 144 k-points, spin-polarised): from 29 s (1 step) to 1.8 min (7 steps) on 16 vCPUs (AMD EPYC), summing to 11 min.", "r²SCAN+U single point with band energies, 3 runs (28 atoms, 144 k-points, spin-polarised): from 30 s (bands at 37 k-points) to 45 s (bands at 69 k-points) on 16 vCPUs (AMD EPYC), summing to 1.9 min.", "Together these used 3.4 vCPU-hours."]}}